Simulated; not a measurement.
{"formula": "LiAlO2", "space_group": "P4_12_12", "property": "relaxed structure and formation energy", "method": {"name": "r²SCAN", "program": "dft", "known_error": "On oxides and halides in our tests, it missed measured formation enthalpies by 0.07 eV per atom and volumes by 1% on average. Its competing phases and elements may have used any of our builds. Put on one zero, their energies agreed within 0.13 meV per atom in nine of ten, but about one magnetic run in fifty ended in another state."}, "notes": ["A learned potential took the relaxation's first steps, and DFT finished it. No distortion of lower symmetry was looked for, except any that an order of spins or orbitals brings, so the crystal may be unstable against one.", "The hull is built from a list of measured and predicted phases of these elements, in the same method. Most of those were relaxed by a learned potential and then loosely by DFT, which in a few left the potential's cell as it was.", "The formation energy is relative to bcc Li, fcc Al and O₂ molecules.", "A real form can lie above another if it is made at high pressure or temperature. DFT can also misrank two forms, as r²SCAN puts rutile above anatase, and hcp Co above bcc.", "The gap in r²SCAN is typically 20 to 30% too narrow, by our tests."], "structure": {"cell": {"a": 5.161, "c": 6.244}, "sites": [["Li", "4a", 0.1864, 0.1864, 0], ["Al", "4a", 0.8245, 0.8245, 0], ["O", "8b", 0.1646, 0.792, 0.9786]], "relaxed_in": "r²SCAN", "before_relaxation": {"source": "a measured one from the Crystallography Open Database", "space_group": "P4_12_12", "cell": {"a": 5.159, "c": 6.27}, "sites": [["Li", "4a", 0.1864, 0.1864, 0], ["Al", "4a", 0.8261, 0.8261, 0], ["O", "8b", 0.1631, 0.7903, 0.9774]]}}, "values": {"formation_energy_eV_per_atom": -2.957, "energy_above_hull_meV_per_atom": 11, "cohesive_energy_eV_per_atom": 5.67, "band_gap_eV": 5.5, "gap_is_direct": true, "least_direct_gap_eV": 5.5, "density_g_per_cm3": 2.63, "volume_Å3_per_atom": 10.39, "magnetic_order": "none", "dimensions_of_bonding": 3, "is_polar": false, "nearest_neighbours_Å": {"Al–O": 1.76, "Li–O": 1.94}, "neighbours": {"Li": "4 O (2 at 1.94 and 2 at 2.04 Å) [LiO₄, with angles of 84, 111 and 123°]", "Al": "4 O (2 at 1.76 and 2 at 1.77 Å) [AlO₄ tetrahedron, angles 101 to 112°]", "O": "2 Al at 1.76 and 1.77 Å and 2 Li at 1.94 and 2.04 Å"}, "shortest_distances_of_other_pairs_Å": {"Li–Al": 2.64, "Li–Li": 3.09, "Al–Al": 3.11}, "lowest_mixture_of_other_formulas": [{"formula": "LiAl5O8", "space_group": "P4_332", "share_of_atoms": 0.583, "formation_energy_eV_per_atom": -3.235, "structure_is_from": "the Materials Project"}, {"formula": "Li5AlO4", "space_group": "Pbca", "share_of_atoms": 0.417, "formation_energy_eV_per_atom": -2.396, "structure_is_from": "the Materials Project"}], "energy_above_that_mixture_meV_per_atom": -71}, "measured": ["Measured at 345 K: a = 5.159 Å and c = 6.270 Å (Wiedemann et al., Chemistry of Materials, 2016; COD 4002659). The relaxed volume is 0.3% smaller. In the measured cell, the relaxed fractional coordinates put every atom within 0.02 Å of its measured place.", "The measured enthalpy of formation is −3.079 eV per atom, at 298 K, by solution calorimetry, taken here to be of the form with space group P4_12_12 (Samui et al., Journal of Chemical Thermodynamics, 2021).", "The measured quadrupole coupling of its Al atoms is 3.33 MHz, for ²⁷Al, by nuclear magnetic resonance, on a single crystal (quoted by Bräuniger, Molecules, 2024).", "The measured quadrupole coupling of its Li atoms is 0.115 MHz, for ⁷Li, by nuclear magnetic resonance, on a single crystal (quoted by Bräuniger, Molecules, 2024).", "The measured asymmetry of the field gradient of its Al atoms is 0.656, by nuclear magnetic resonance, on a single crystal (quoted by Bräuniger, Molecules, 2024).", "The measured asymmetry of the field gradient of its Li atoms is 0.69, by nuclear magnetic resonance, on a single crystal (quoted by Bräuniger, Molecules, 2024).", "The measured activation energy for migration of its Li atoms is 0.72 eV, for a jump between adjacent lithium sites, at 1,475 K, by neutron diffraction, on a powder (Wiedemann et al., Chemistry of Materials, 2016).", "Another published value of the activation energy for migration of its Li atoms is about 1.14 eV, of diffusion, which may include making the defects, by NMR and conductivity measurements, on a single crystal (quoted by Gupta et al., arXiv:2008.03190, 2020).", "A measured enthalpy of formation is usually for about 298 K, and from the elements in their standard states. It includes zero-point motion and the heat that the compound and its elements take up from 0 K, which a calculated formation energy leaves out.", "Measured: density 2.605 g/cm³ (γ).", "Measured: density 2.55 g/cm³ (γ).", "Measured: formation enthalpy -1190 kJ/mol (298 K, Kubaschewski's thermochemical tables).", "Measured: formation enthalpy -1190 kJ/mol, or -3.08 eV/atom (298 K, Kubaschewski's thermochemical tables).", "Measured: formation enthalpy -1188.7 kJ/mol (γ, 298.15 K, solution calorimetry).", "Measured: volume 10.52 Å³/atom (diffraction)."], "notes_on_the_results": {"notes": ["Through its 4 O, Li shares an edge with 1 Al, and corners with 4 Li (Li–O–Li 102°) and 6 Al. Through its 4 O, Al shares an edge with 1 Li, and corners with 6 Li and 4 Al (Al–O–Al 124°).", "The crystal lies 11 meV per atom above another structure of this formula, a measured one (COD 9009880) in space group R-3m. That structure has a formation energy of −2.968 eV per atom and 8.0 Å³ per atom, and is listed with 4 atoms in its primitive cell. On its own mesh of k-points, that structure's gap is 7.5 eV in r²SCAN.", "The relaxed crystal is itself among the listed phases, one from the Materials Project, and the Materials Project or the COD lists a sample in its space group.", "No moments survive from a start with parallel spins.", "The band gap is direct, at Γ."]}, "run_times": {"relaxation_and_ground_state": ["r²SCAN single point, 2 runs (16 atoms): 14 s (216 k-points) and 19 s (64 k-points, spin-polarised) on 4 vCPUs (Intel Xeon).", "r²SCAN relaxation (16 atoms, 64 k-points, 4 steps): 13 s on 4 vCPUs (Intel Xeon).", "r²SCAN single point with band energies, 2 runs (16 atoms, 64 k-points): 11 s (bands at 3 k-points) and 26 s (bands at 58 k-points) on 4 vCPUs (Intel Xeon).", "Together these used 5.5 vCPU-minutes."]}}